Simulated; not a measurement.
{"material": "amorphous SiO₂/largely crystalline HfO₂ with an oxide layer of 75% Sn and 25% Lu", "family": "dipole layers between amorphous silica and largely crystalline hafnia", "design": {"dopant": "Lu", "codopant": "Sn", "share": 75}, "added_cations_1e14_per_cm2": {"Lu": 1.81, "Sn": 5.44}, "method": "Learned potentials made this structure. NEP89 quenched the two films, and PET-MAD relaxed them, and then, with every mass set to 25 u, melted the middle of the stack at 5000 K, held it at 3200 K for 4.5 ps, cooled it to 1400 K in 9 ps and then to 100 K, and relaxed it. r²SCAN at 500 eV (PAW, Γ point, dipole correction) then relaxed it for up to 12 steps, towards 0.12 eV/Å. Atoms tagged 0 stayed where the potentials put them, and those tagged 2 moved as one body. The undoped stacks' and crystalline oxides' values were calculated beforehand in the DFT code, with the same PAW files. A threshold shift is the vacuum step of a blank, which is the same stack with a layer of HfO₂, less this stack's.", "check_against_measurements": "This method missed its check: for six elements, differences between mean shifts were 0.32 V off, where 0.25 was allowed and predicting no change gives 0.44. That supports a large change's direction, and not its size. The other quantities are unchecked. No measured shift was compared for Lu. No measured shift was compared for Sn.", "limits": "There is no silicon channel, gate metal or fixed charge, and the layer was put at the interface by hand. The potentials have no explicit long-range electrostatics. PET-MAD's energies favour large dipoles more than r²SCAN's do, so it probably exaggerates differences between layers. The slab's free faces can set its gap. The melt's height is fixed by an assumed volume for each oxide, which the added thickness mostly repeats.", "note": "This is one small glass. Its step scatters from glass to glass by 0.6 to 1.2 V, depending on the layer, so only the mean of many is a prediction. A state's shares are as the DFT code divides it among the atoms, and another division would give other shares.", "zero_of_the_shifts": "The blank only adds HfO₂ to HfO₂, which should shift nothing, yet its vacuum step lies 0.26 ± 0.05 V from that of the stack with no layer, for an unknown cause. So the zero of these shifts is unsure by about that much, and those from the blank were mostly more negative than the measured ones. This layer's mean shift is negative from the blank and positive from the stack with no layer, so the calculation doesn't show which way it moves a threshold.", "threshold_shift_of_all_cells_V": {"mean": -0.09, "standard_error": 0.071, "cells": 122, "mean_from_the_stack_with_no_layer": 0.162}, "r2SCAN": {"vacuum_step_hafnia_less_silica_eV": -1.657, "slab_gap_eV": 2.424, "highest_filled_state_shares": {"O": 0.94, "Si": 0.0, "Hf": 0.05, "Sn": 0.0, "Lu": 0.0}, "lowest_empty_state_shares": {"O": 0.57, "Si": 0.03, "Hf": 0.01, "Sn": 0.39, "Lu": 0.01}, "threshold_shift_V": 0.235, "largest_force_left_eV_per_angstrom": 0.117, "dopants": {"Lu": {"effective_coordination_number": 6.19, "oxygen_bond_angstrom": 2.239, "share_of_its_oxygens_on_Si": 0.23, "share_of_its_oxygens_on_Hf": 0.69}, "Sn": {"effective_coordination_number": 4.62, "oxygen_bond_angstrom": 1.999, "share_of_its_oxygens_on_Si": 0.45, "share_of_its_oxygens_on_Hf": 0.36}}, "Si_O_Si_bridges": 41, "oxygens_on_one_Si": 14, "O_O_bonds": 0}, "structure_from_the_learned_potentials": {"cell_angstrom": [10.5, 10.5, 29.0], "elements": "O O Si O O O O O O Si Si O Si Si Si O O O Si O O O Si O O O Si Si O O Si O O O Si O Si O O Si O O O O O Si O Si O Si Si O O Si Si Si O O O O O Si O O O O Si Si O O O O Hf Hf O Hf O O Hf O Hf O O Hf Hf O Hf O Hf O O O O O O Hf O O O O O Hf O Hf O O Hf Hf O O Hf O O O O O O O O O Hf O O O O Hf O O Hf Hf Hf O O Hf O Hf Hf O O O O O Hf O Sn O O Lu O O O O Sn Sn O O O Sn O O O O Lu O Sn O Sn", "tags": "10000100011111010100010000011110100100011101110110011100100100010010101011121212111122212122221111112211112121212221212212112212111122222222112211111111111111111111111", "positions_angstrom": [[5.136, 4.288, 9.954], [2.27, 1.735, 8.219], [4.449, 5.534, 6.022], [8.019, 7.15, 5.029], [8.524, 3.012, 6.253], [1.085, 4.025, 9.997], [5.318, 6.712, 5.281], [0.569, 9.319, 8.469], [6.514, 10.289, 7.519], [2.864, 0.743, 9.376], [2.704, 6.001, 12.165], [5.893, 9.112, 9.64], [0.293, 9.782, 14.214], [1.449, 0.636, 12.033], [6.81, 8.898, 8.337], [9.213, 9.807, 14.6], [5.598, 1.404, 5.656], [8.342, 8.996, 8.938], [6.651, 0.181, 5.921], [6.735, 7.722, 7.227], [9.37, 0.597, 7.673], [4.23, 5.415, 12.046], [8.494, 4.187, 7.366], [1.124, 5.967, 8.145], [9.398, 8.479, 6.72], [2.342, 7.92, 6.998], [1.857, 1.486, 6.631], [9.928, 4.061, 9.935], [4.328, 0.89, 10.075], [2.109, 6.434, 10.692], [6.484, 5.225, 17.759], [7.057, 4.287, 8.066], [0.936, 2.199, 12.355], [2.818, 5.676, 5.928], [5.484, 4.293, 8.411], [9.996, 3.29, 14.694], [4.62, 2.615, 6.154], [8.17, 0.663, 5.484], [8.886, 5.684, 6.95], [5.251, 10.178, 10.706], [1.708, 4.818, 12.706], [5.942, 3.234, 12.163], [1.88, 10.378, 6.399], [2.853, 7.215, 13.208], [0.382, 10.041, 12.588], [1.061, 5.669, 9.72], [4.791, 5.529, 7.617], [2.137, 3.246, 12.742], [6.282, 0.544, 11.644], [1.972, 9.331, 7.633], [1.638, 6.504, 6.678], [9.058, 3.452, 11.156], [2.882, 0.409, 12.728], [4.688, 3.97, 11.455], [9.27, 1.555, 6.349], [6.573, 7.714, 5.607], [9.94, 5.729, 10.068], [0.367, 1.914, 6.072], [4.869, 4.063, 5.422], [0.902, 8.412, 14.791], [4.868, 2.918, 7.756], [9.285, 6.987, 6.068], [3.149, 9.836, 8.625], [7.762, 1.914, 13.366], [9.59, 3.572, 8.394], [6.321, 9.27, 5.134], [6.255, 1.723, 12.782], [9.541, 9.507, 7.976], [1.662, 0.582, 10.446], [3.066, 2.214, 5.834], [3.365, 3.052, 11.676], [0.346, 6.641, 5.676], [4.57, 3.949, 20.01], [8.502, 4.061, 19.681], [10.032, 0.276, 20.299], [3.098, 0.71, 22.434], [6.519, 0.464, 20.058], [8.348, 9.802, 21.955], [4.871, 9.45, 19.912], [6.596, 7.396, 23.968], [10.297, 1.561, 18.746], [9.756, 1.162, 16.807], [10.092, 5.614, 20.202], [6.486, 1.852, 18.39], [10.097, 5.957, 22.445], [3.094, 4.583, 23.919], [8.351, 3.293, 23.541], [4.439, 9.117, 11.606], [4.849, 8.544, 23.539], [6.985, 3.71, 17.515], [1.349, 7.074, 22.153], [4.846, 1.828, 22.148], [4.848, 7.076, 22.15], [3.096, 9.834, 23.902], [3.02, 8.312, 19.839], [8.15, 9.466, 19.965], [4.539, 0.001, 18.146], [1.21, 0.468, 14.844], [8.378, 2.089, 18.947], [0.801, 8.037, 17.969], [10.096, 7.396, 23.968], [3.098, 5.957, 22.445], [5.02, 5.314, 18.544], [1.298, 4.443, 19.598], [3.308, 0.421, 20.332], [10.305, 3.107, 20.086], [6.597, 5.96, 22.442], [3.004, 1.461, 18.54], [10.102, 2.143, 23.962], [6.875, 8.745, 15.81], [8.348, 8.547, 23.54], [6.614, 8.393, 20.397], [8.353, 4.552, 21.962], [1.352, 1.827, 22.143], [1.343, 9.799, 21.955], [6.549, 3.479, 20.14], [6.6, 9.839, 23.911], [1.356, 0.173, 18.514], [4.853, 9.8, 21.956], [10.102, 4.586, 23.919], [1.101, 9.195, 19.815], [3.098, 2.14, 23.968], [8.564, 9.144, 18.018], [8.993, 6.844, 16.173], [4.843, 4.55, 21.962], [4.847, 3.293, 23.543], [4.184, 9.521, 14.874], [6.598, 4.586, 23.913], [1.516, 7.271, 16.251], [3.551, 6.791, 18.605], [5.107, 9.196, 16.723], [1.006, 5.5, 15.568], [8.346, 7.076, 22.151], [10.1, 0.708, 22.435], [6.598, 2.146, 23.964], [1.348, 8.543, 23.54], [6.598, 0.71, 22.436], [3.1, 7.394, 23.971], [10.097, 9.837, 23.91], [8.349, 1.827, 22.148], [6.664, 0.534, 16.86], [3.159, 5.58, 20.324], [1.35, 3.292, 23.541], [1.348, 4.548, 21.96], [4.489, 8.295, 13.324], [2.574, 2.857, 14.259], [5.219, 8.067, 18.351], [9.456, 6.951, 18.477], [4.674, 2.632, 18.45], [8.304, 5.195, 14.205], [2.778, 3.03, 20.014], [3.066, 1.41, 16.432], [3.429, 0.956, 14.538], [9.656, 4.95, 15.836], [9.836, 8.26, 20.155], [3.432, 7.672, 16.662], [6.132, 7.245, 13.502], [8.808, 3.514, 13.104], [7.556, 5.837, 18.854], [5.271, 1.422, 13.998], [1.956, 5.698, 18.081], [9.699, 4.639, 17.825], [1.043, 2.27, 15.871], [6.218, 5.993, 16.377], [8.399, 10.194, 16.33], [1.331, 2.764, 17.99], [7.306, 6.923, 15.036]]}, "structure_after_r2SCAN": {"cell_angstrom": [10.5, 10.5, 29.0], "elements": "O O Si O O O O O O Si Si O Si Si Si O O O Si O O O Si O O O Si Si O O Si O O O Si O Si O O Si O O O O O Si O Si O Si Si O O Si Si Si O O O O O Si O O O O Si Si O O O O Hf Hf O Hf O O Hf O Hf O O Hf Hf O Hf O Hf O O O O O O Hf O O O O O Hf O Hf O O Hf Hf O O Hf O O O O O O O O O Hf O O O O Hf O O Hf Hf Hf O O Hf O Hf Hf O O O O O Hf O Sn O O Lu O O O O Sn Sn O O O Sn O O O O Lu O Sn O Sn", "tags": "10000100011111010100010000011110100100011101110110011100100100010010101011121212111122212122221111112211112121212221212212112212111122222222112211111111111111111111111", "positions_angstrom": [[5.131, 4.294, 9.952], [2.27, 1.735, 8.219], [4.449, 5.534, 6.022], [8.019, 7.15, 5.029], [8.524, 3.012, 6.253], [1.079, 4.024, 9.983], [5.318, 6.712, 5.281], [0.569, 9.319, 8.469], [6.514, 10.289, 7.519], [2.863, 0.741, 9.375], [2.672, 5.97, 12.167], [5.89, 9.102, 9.639], [0.279, 9.744, 14.177], [1.435, 0.607, 12.013], [6.81, 8.898, 8.337], [9.196, 9.79, 14.551], [5.598, 1.404, 5.656], [8.341, 9.0, 8.938], [6.651, 0.181, 5.921], [6.735, 7.722, 7.227], [9.37, 0.597, 7.673], [4.196, 5.379, 12.052], [8.494, 4.187, 7.366], [1.124, 5.967, 8.145], [9.398, 8.479, 6.72], [2.342, 7.92, 6.998], [1.857, 1.486, 6.631], [9.924, 4.063, 9.931], [4.325, 0.88, 10.078], [2.092, 6.43, 10.697], [6.434, 5.192, 17.676], [7.057, 4.287, 8.066], [0.909, 2.166, 12.327], [2.818, 5.676, 5.928], [5.484, 4.293, 8.411], [9.965, 3.256, 14.656], [4.62, 2.615, 6.154], [8.17, 0.663, 5.484], [8.886, 5.684, 6.95], [5.222, 10.147, 10.708], [1.668, 4.786, 12.684], [5.903, 3.19, 12.143], [1.88, 10.378, 6.399], [2.826, 7.176, 13.222], [0.382, 9.993, 12.551], [1.054, 5.668, 9.719], [4.791, 5.529, 7.617], [2.107, 3.217, 12.708], [6.237, 0.486, 11.684], [1.972, 9.331, 7.633], [1.638, 6.504, 6.678], [9.05, 3.447, 11.144], [2.878, 0.402, 12.697], [4.659, 3.944, 11.44], [9.27, 1.555, 6.349], [6.573, 7.714, 5.607], [9.934, 5.727, 10.061], [0.367, 1.914, 6.072], [4.869, 4.063, 5.422], [0.871, 8.374, 14.767], [4.868, 2.918, 7.756], [9.285, 6.987, 6.068], [3.149, 9.836, 8.625], [7.742, 1.886, 13.343], [9.59, 3.572, 8.394], [6.321, 9.27, 5.134], [6.222, 1.694, 12.788], [9.541, 9.507, 7.976], [1.654, 0.567, 10.427], [3.066, 2.214, 5.834], [3.327, 3.034, 11.631], [0.346, 6.641, 5.676], [4.536, 3.946, 19.954], [8.467, 4.057, 19.657], [9.985, 0.264, 20.241], [3.061, 0.714, 22.378], [6.492, 0.453, 19.988], [8.311, 9.806, 21.9], [4.835, 9.444, 19.86], [6.56, 7.401, 23.913], [10.25, 1.554, 18.701], [9.724, 1.132, 16.759], [10.063, 5.612, 20.143], [6.458, 1.836, 18.304], [10.061, 5.962, 22.39], [3.057, 4.588, 23.863], [8.314, 3.297, 23.486], [4.383, 9.064, 11.564], [4.812, 8.549, 23.484], [6.901, 3.676, 17.392], [1.312, 7.078, 22.097], [4.81, 1.832, 22.093], [4.812, 7.08, 22.095], [3.059, 9.838, 23.846], [2.98, 8.312, 19.786], [8.111, 9.446, 19.927], [4.51, -0.022, 18.079], [1.192, 0.435, 14.801], [8.335, 2.109, 18.894], [0.774, 8.016, 17.912], [10.06, 7.4, 23.912], [3.061, 5.961, 22.39], [4.977, 5.292, 18.47], [1.259, 4.423, 19.529], [3.288, 0.419, 20.278], [10.273, 3.094, 20.045], [6.56, 5.964, 22.387], [2.973, 1.448, 18.498], [10.065, 2.147, 23.906], [6.856, 8.716, 15.753], [8.311, 8.552, 23.484], [6.571, 8.384, 20.364], [8.316, 4.556, 21.907], [1.315, 1.832, 22.088], [1.307, 9.804, 21.899], [6.518, 3.504, 20.084], [6.563, 9.844, 23.856], [1.32, 0.165, 18.479], [4.816, 9.805, 21.9], [10.066, 4.59, 23.864], [1.055, 9.182, 19.762], [3.061, 2.144, 23.913], [8.537, 9.131, 17.969], [8.955, 6.807, 16.135], [4.807, 4.554, 21.907], [4.81, 3.297, 23.488], [4.166, 9.496, 14.828], [6.562, 4.591, 23.858], [1.508, 7.222, 16.211], [3.52, 6.78, 18.565], [5.082, 9.152, 16.683], [0.962, 5.47, 15.498], [8.31, 7.081, 22.095], [10.063, 0.713, 22.38], [6.561, 2.15, 23.909], [1.311, 8.548, 23.484], [6.561, 0.715, 22.381], [3.064, 7.398, 23.916], [10.06, 9.842, 23.855], [8.312, 1.832, 22.093], [6.651, 0.512, 16.796], [3.131, 5.582, 20.266], [1.314, 3.296, 23.486], [1.311, 4.552, 21.904], [4.458, 8.26, 13.29], [2.551, 2.83, 14.22], [5.198, 8.039, 18.313], [9.425, 6.935, 18.422], [4.646, 2.602, 18.434], [8.273, 5.168, 14.145], [2.74, 3.029, 19.968], [3.029, 1.395, 16.399], [3.41, 0.933, 14.512], [9.624, 4.918, 15.801], [9.794, 8.241, 20.111], [3.415, 7.657, 16.611], [6.096, 7.218, 13.46], [8.776, 3.487, 13.082], [7.52, 5.797, 18.766], [5.258, 1.429, 14.029], [1.93, 5.689, 18.01], [9.681, 4.604, 17.781], [1.016, 2.245, 15.833], [6.176, 5.988, 16.306], [8.375, 10.166, 16.273], [1.292, 2.748, 17.949], [7.288, 6.898, 14.977]]}, "run_times": ["melt and quench of 2 cells with the learned potential PET-MAD, 64 runs (167 atoms): 2,305 to 6,877 s each on 4 vCPUs (AMD EPYC, Intel Xeon).", "r²SCAN relaxation, 128 runs (167 atoms): 154 to 1,148 s each on 16 vCPUs (AMD EPYC, Intel Xeon).", "HSE06 single point, 4 runs (167 atoms): 559 to 958 s each on 16 vCPUs (AMD EPYC, Intel Xeon)."]}